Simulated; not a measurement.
{"material": "amorphous Sc₀.₆Ti₀.₄O₁.₇ on monolayer MoS₂", "family": "amorphous insulators on monolayer channels", "design": {"channel": "MoS2", "host": "Sc", "guest": "Ti", "share": 0.4, "nitrogen": 0}, "what": "one periodic stack of amorphous Sc₀.₆Ti₀.₄O₁.₇ and monolayer MoS₂, with two interfaces", "formula": "Mo12Sc26Ti17H8O77S24", "method": "A stack is periodic, with one perfect trigonal prismatic sheet of 12 formula units between the two faces of a film of the insulator. The film was melted and quenched alone by the learned potential PET-MAD, with every mass set to 25 u, and four hydrogens on each face, which extra anions balance (two H₂O in an oxide). Restraints kept it within 21 Å, the anions apart, and each hydrogen on an anion near its face. That potential, with D3's dispersion, laid the sheet on the film and set the stack's height. Then r²SCAN+rVV10 relaxed its atoms for up to about eight steps at Γ, and r²SCAN at one other k-point lined up the sheet and the film's middle by the potentials at their atoms. The insulator's edges are medians over 6 cells of the glass alone, which PET-MAD quenched and r²SCAN relaxed. They are from PBE0 with 1/ε∞ of exact exchange, in one snapshot of PET-MAD's zero-point and 300 K vibrations. The sheet is cut from the 2H crystal, as r²SCAN+rVV10 relaxes that. Its edges are the free sheet's in HSE06, each moved as spin–orbit coupling moves r²SCAN's. The code is our DFT code, but for the crystal, the spin–orbit shifts and the glass's ε∞, which are VASP's.", "check_against_measurements": {"summary": "This method failed its check, against 20 barriers for holes by photoemission on MoS₂ and WS₂ of one or more layers. A change of insulator was 1.31 eV off (root mean square), where 0.5 was allowed and predicting no change gives 1.28. The values were 1.0 eV off, and the worst, one each of TiO₂ and ZnO, 2.5 eV. Three changes of channel on silica were 0.95 eV off, against 0.57. Six conduction edges by internal photoemission were from 0.4 eV too low to 1.4 eV too high. These figures are from before hydrogen was tethered to the anions in the melt. The channel's gap, which the barrier for electrons subtracts, is unchecked, as are the density, the permittivity and the bonds.", "properties": {}}, "caveats": ["The barriers rest on the dipoles of the film's faces, which the potential and the assumed amount of hydrogen set, and the standard errors leave that out. The potential feels no long-range field, and nothing keeps a film unpolarised. So a stack's barriers are for the film's middle, between faces whose own can differ by 2 eV. An insulator that is grown on a sheet may meet it quite differently, and its screening of the sheet's gap isn't included.", "A stack has a gap if r²SCAN gives it over 0.3 eV at its one k-point. The others are averaged in, and the mean is unsound if they are the majority.", "By our own rule, a cell is partly crystallised if its cations' strongest Bragg peak is over half a perfect crystal's. Glassy ones have 0.15 to 0.4 of it, and some lie between.", "The hybrid's gaps of these glasses can miss those of real films by about 2 eV either way. Silica's is 9.9 eV against a measured 8.9 (Afanas'ev and Stesmans, 2000).", "The quick quench leaves defects in some films, such as molecules of water, or silicon with under four anions."], "this_stack": {"electron_barrier_ev": 1.239, "hole_barrier_ev": 1.905, "r2scan_gap_at_one_k_point_ev": 2.115}, "mean_of_all_stacks": {"electron_barrier_ev": 1.557, "hole_barrier_ev": 1.588, "percent_with_a_gap": 100.0}, "partly_crystallised": false, "strongest_bragg_peak_of_the_cations": 0.253, "closest_pair_across_without_hydrogen": {"atoms": "S–O", "angstrom": 2.83}, "hydrogens_on_no_anion": 0, "oxygens_with_two_or_more_hydrogens": 0, "quench_ps": 15.0, "structure_from_learned_potential": {"lattice_angstrom": [[11.0, 0.0, 0.0], [-5.5, 9.526, 0.0], [0.0, 0.0, 23.051]], "sites_fractional": [["Mo", 0.1391, 0.6391, 0.061], ["S", 0.8054, 0.3053, 0.9924], ["S", 0.8054, 0.3063, 0.1276], ["Mo", 0.3063, 0.9735, 0.0606], ["S", 0.9738, 0.6396, 0.9933], ["S", 0.9687, 0.6362, 0.1266], ["Mo", 0.1388, 0.141, 0.0604], ["S", 0.8054, 0.8065, 0.9932], ["S", 0.8056, 0.8081, 0.1269], ["Mo", 0.3054, 0.4729, 0.0609], ["S", 0.9725, 0.1402, 0.9928], ["S", 0.9719, 0.1406, 0.1278], ["Mo", 0.4728, 0.8063, 0.0608], ["S", 0.1393, 0.4732, 0.9933], ["S", 0.1383, 0.4724, 0.1283], ["Mo", 0.4704, 0.3051, 0.0603], ["S", 0.1392, 0.9734, 0.9933], ["S", 0.1392, 0.9741, 0.1276], ["Mo", 0.6374, 0.6384, 0.0604], ["S", 0.3051, 0.3069, 0.9931], ["S", 0.3053, 0.3069, 0.1282], ["Mo", 0.8059, 0.9745, 0.0602], ["S", 0.4717, 0.6394, 0.9933], ["S", 0.4722, 0.6398, 0.1285], ["Mo", 0.6391, 0.1395, 0.0603], ["S", 0.3058, 0.8063, 0.9933], ["S", 0.3062, 0.807, 0.1283], ["Mo", 0.8034, 0.4708, 0.0595], ["S", 0.4724, 0.1395, 0.993], ["S", 0.4729, 0.14, 0.1279], ["Mo", 0.9722, 0.8058, 0.0603], ["S", 0.6362, 0.4712, 0.9929], ["S", 0.6366, 0.4705, 0.1272], ["Mo", 0.972, 0.3059, 0.0603], ["S", 0.6388, 0.9728, 0.9929], ["S", 0.6396, 0.9739, 0.128], ["O", 0.3659, 0.5376, 0.3771], ["O", 0.5179, 0.3223, 0.3415], ["Ti", 0.4957, 0.6929, 0.5858], ["O", 0.6125, 0.7802, 0.4014], ["O", 0.5581, 0.5649, 0.6209], ["Sc", 0.4802, 0.6908, 0.3164], ["O", 0.5182, 0.8863, 0.7283], ["Sc", 0.5703, 0.2299, 0.6328], ["Sc", 0.1964, 0.5145, 0.646], ["O", 0.5677, 0.1734, 0.7242], ["O", 0.6552, 0.0849, 0.8153], ["Sc", 0.2566, 0.784, 0.2917], ["Ti", 0.0385, 0.8106, 0.4709], ["O", 0.6236, 0.4415, 0.7781], ["Ti", 0.5452, 0.3451, 0.4197], ["O", 0.166, 0.9541, 0.4216], ["Sc", 0.0093, 0.2107, 0.4071], ["O", 0.6991, 0.8227, 0.8143], ["O", 0.8809, 0.056, 0.7356], ["O", 0.8708, 0.7502, 0.4476], ["O", 0.8555, 0.6954, 0.7561], ["O", 0.2265, 0.5592, 0.7356], ["O", 0.2444, 0.3631, 0.6815], ["Ti", 0.0346, 0.4693, 0.7462], ["O", 0.4098, 0.1145, 0.816], ["O", 0.2845, 0.9767, 0.3244], ["Ti", 0.2219, 0.7185, 0.5113], ["Ti", 0.354, 0.3425, 0.6211], ["Sc", 0.0701, 0.1573, 0.683], ["O", 0.8975, 0.0136, 0.3808], ["O", 0.9854, 0.8446, 0.3254], ["O", 0.9258, 0.738, 0.6415], ["O", 0.1084, 0.5488, 0.5665], ["O", 0.6854, 0.8611, 0.3017], ["O", 0.1439, 0.2503, 0.4931], ["Sc", 0.6502, 0.5883, 0.7053], ["O", 0.6183, 0.8793, 0.5938], ["O", 0.2968, 0.2432, 0.7699], ["O", 0.4778, 0.327, 0.6801], ["O", 0.0546, 0.6407, 0.7925], ["O", 0.5641, 0.0609, 0.3425], ["O", 0.8221, 0.2041, 0.383], ["Sc", 0.3997, 0.9726, 0.4046], ["O", 0.7056, 0.1915, 0.5555], ["O", 0.4663, 0.5019, 0.2793], ["Sc", 0.7727, 0.2266, 0.4711], ["O", 0.7734, 0.5372, 0.5433], ["O", 0.7303, 0.1265, 0.6618], ["Ti", 0.8481, 0.2689, 0.6179], ["O", 0.9882, 0.3653, 0.4662], ["O", 0.0946, 0.7606, 0.2361], ["O", 0.812, 0.592, 0.8886], ["Sc", 0.2033, 0.0335, 0.7827], ["O", 0.9833, 0.3241, 0.6875], ["Sc", 0.9394, 0.5925, 0.5987], ["O", 0.0832, 0.9813, 0.7062], ["O", 0.4276, 0.17, 0.4448], ["O", 0.0918, 0.355, 0.8004], ["Sc", 0.5283, 0.9701, 0.5375], ["O", 0.359, 0.7145, 0.6377], ["Sc", 0.055, 0.76, 0.7135], ["Ti", 0.3666, 0.877, 0.6708], ["O", 0.7309, 0.7928, 0.7019], ["Sc", 0.7677, 0.1827, 0.7497], ["O", 0.8604, 0.0856, 0.4919], ["O", 0.4285, 0.8275, 0.8323], ["O", 0.8545, 0.3791, 0.7816], ["O", 0.7641, 0.6299, 0.2352], ["Ti", 0.6054, 0.5101, 0.5438], ["O", 0.4904, 0.5949, 0.7406], ["Ti", 0.4862, 0.2686, 0.7599], ["Ti", 0.6266, 0.4889, 0.2908], ["O", 0.2809, 0.902, 0.7451], ["O", 0.7856, 0.3891, 0.6343], ["O", 0.0134, 0.9438, 0.8178], ["O", 0.7085, 0.3466, 0.4244], ["O", 0.1846, 0.1558, 0.2815], ["O", 0.3082, 0.4708, 0.5782], ["O", 0.4199, 0.7502, 0.5232], ["Ti", 0.5196, 0.7506, 0.788], ["O", 0.0803, 0.6185, 0.3267], ["O", 0.7209, 0.602, 0.348], ["O", 0.067, 0.9865, 0.5204], ["O", 0.9322, 0.0198, 0.6164], ["O", 0.509, 0.4592, 0.4655], ["Sc", 0.6894, 0.9916, 0.379], ["Sc", 0.0783, 0.9212, 0.6086], ["O", 0.3707, 0.7159, 0.2593], ["Ti", 0.1287, 0.4129, 0.518], ["Sc", 0.7467, 0.9489, 0.6614], ["O", 0.2081, 0.1645, 0.6117], ["O", 0.0354, 0.5777, 0.6799], ["O", 0.1126, 0.3659, 0.3501], ["Sc", 0.8084, 0.8064, 0.3758], ["O", 0.5984, 0.6734, 0.5241], ["O", 0.0068, 0.2759, 0.5788], ["O", 0.1101, 0.6852, 0.448], ["Sc", 0.1747, 0.5628, 0.3871], ["Sc", 0.7012, 0.2659, 0.3406], ["O", 0.2006, 0.189, 0.3887], ["O", 0.0732, 0.7612, 0.5454], ["O", 0.4858, 0.319, 0.5704], ["Sc", 0.3003, 0.4366, 0.7699], ["Ti", 0.9882, 0.1061, 0.5408], ["O", 0.332, 0.91, 0.4991], ["Sc", 0.4697, 0.6366, 0.4534], ["Sc", 0.2377, 0.1343, 0.4684], ["Sc", 0.2828, 0.3561, 0.3298], ["O", 0.764, 0.4239, 0.2841], ["Ti", 0.8603, 0.881, 0.7711], ["Sc", 0.8258, 0.5415, 0.8116], ["O", 0.5952, 0.0267, 0.454], ["O", 0.4006, 0.5805, 0.8379], ["O", 0.3472, 0.7759, 0.3733], ["Sc", 0.9298, 0.6429, 0.2917], ["Ti", 0.1467, 0.0097, 0.3411], ["O", 0.2492, 0.5599, 0.4709], ["O", 0.4603, 0.0184, 0.6178], ["O", 0.1993, 0.848, 0.6435], ["Ti", 0.4758, 0.9875, 0.793], ["H", 0.0926, 0.8294, 0.211], ["H", 0.1922, 0.138, 0.2411], ["H", 0.7191, 0.908, 0.265], ["H", 0.7539, 0.7089, 0.2246], ["H", 0.0337, 0.2864, 0.8287], ["H", 0.1452, 0.6893, 0.8113], ["H", 0.8088, 0.6741, 0.9005], ["H", 0.3573, 0.602, 0.8696]]}, "structure_after_r2scan": {"lattice_angstrom": [[11.0, 0.0, 0.0], [-5.5, 9.526, 0.0], [0.0, 0.0, 23.051]], "sites_fractional": [["Mo", 0.1122, 0.6148, 0.0535], ["S", 0.7782, 0.2814, 0.9847], ["S", 0.778, 0.2814, 0.1203], ["Mo", 0.2786, 0.9477, 0.0527], ["S", 0.9469, 0.6142, 0.9855], ["S", 0.9436, 0.6131, 0.1202], ["Mo", 0.111, 0.1148, 0.0525], ["S", 0.778, 0.7819, 0.9853], ["S", 0.7781, 0.7826, 0.1196], ["Mo", 0.2784, 0.4482, 0.0532], ["S", 0.9449, 0.1155, 0.9846], ["S", 0.9447, 0.1151, 0.1204], ["Mo", 0.4455, 0.7816, 0.053], ["S", 0.1123, 0.4489, 0.9853], ["S", 0.1116, 0.4478, 0.1211], ["Mo", 0.4442, 0.2806, 0.0528], ["S", 0.1116, 0.9477, 0.9847], ["S", 0.1113, 0.948, 0.1199], ["Mo", 0.611, 0.6139, 0.0527], ["S", 0.278, 0.2817, 0.9849], ["S", 0.2776, 0.2806, 0.1207], ["Mo", 0.7781, 0.9491, 0.0524], ["S", 0.4446, 0.6147, 0.9854], ["S", 0.4454, 0.6149, 0.121], ["Mo", 0.6115, 0.1145, 0.0525], ["S", 0.2784, 0.7808, 0.9851], ["S", 0.2798, 0.782, 0.1208], ["Mo", 0.7776, 0.4477, 0.0525], ["S", 0.4447, 0.1143, 0.9848], ["S", 0.4449, 0.1142, 0.1205], ["Mo", 0.9447, 0.7805, 0.0524], ["S", 0.61, 0.4466, 0.985], ["S", 0.6104, 0.4467, 0.1205], ["Mo", 0.9451, 0.2818, 0.0527], ["S", 0.6111, 0.9479, 0.9846], ["S", 0.6119, 0.9486, 0.1207], ["O", 0.3739, 0.5467, 0.3787], ["O", 0.532, 0.329, 0.3432], ["Ti", 0.5027, 0.6993, 0.5888], ["O", 0.6213, 0.7867, 0.4034], ["O", 0.5658, 0.5726, 0.6238], ["Sc", 0.4917, 0.6956, 0.3171], ["O", 0.5259, 0.8912, 0.7318], ["Sc", 0.5806, 0.2378, 0.635], ["Sc", 0.2023, 0.5209, 0.6496], ["O", 0.5787, 0.1819, 0.7263], ["O", 0.6667, 0.0909, 0.8172], ["Sc", 0.2648, 0.792, 0.2921], ["Ti", 0.0488, 0.8194, 0.473], ["O", 0.634, 0.4492, 0.78], ["Ti", 0.555, 0.3528, 0.4216], ["O", 0.175, 0.9629, 0.4228], ["Sc", 0.0162, 0.2181, 0.4097], ["O", 0.7062, 0.8272, 0.8189], ["O", 0.8901, 0.0614, 0.7386], ["O", 0.8809, 0.7569, 0.4493], ["O", 0.8622, 0.7011, 0.7581], ["O", 0.2348, 0.5657, 0.7393], ["O", 0.2513, 0.3693, 0.6847], ["Ti", 0.0433, 0.4791, 0.7502], ["O", 0.4206, 0.1209, 0.818], ["O", 0.2923, 0.9848, 0.3254], ["Ti", 0.2295, 0.7262, 0.5144], ["Ti", 0.3621, 0.351, 0.6241], ["Sc", 0.0804, 0.1624, 0.6869], ["O", 0.9058, 0.0203, 0.3843], ["O", 0.9937, 0.8524, 0.3253], ["O", 0.9356, 0.7471, 0.6443], ["O", 0.1163, 0.5564, 0.5698], ["O", 0.6949, 0.8711, 0.3039], ["O", 0.1516, 0.2582, 0.4956], ["Sc", 0.6578, 0.5936, 0.7081], ["O", 0.626, 0.8856, 0.597], ["O", 0.3059, 0.2493, 0.7725], ["O", 0.4882, 0.3361, 0.6829], ["O", 0.0621, 0.6503, 0.7966], ["O", 0.5715, 0.0681, 0.3458], ["O", 0.8293, 0.2097, 0.3863], ["Sc", 0.4068, 0.9799, 0.4064], ["O", 0.7119, 0.1976, 0.5588], ["O", 0.4739, 0.5056, 0.2814], ["Sc", 0.7789, 0.2327, 0.474], ["O", 0.781, 0.5456, 0.5467], ["O", 0.74, 0.1329, 0.6649], ["Ti", 0.8572, 0.2757, 0.6209], ["O", 0.9944, 0.3709, 0.4696], ["O", 0.1021, 0.7618, 0.2343], ["O", 0.7925, 0.6111, 0.8869], ["Sc", 0.2144, 0.0404, 0.7861], ["O", 0.9904, 0.3337, 0.6909], ["Sc", 0.9482, 0.6, 0.6019], ["O", 0.0975, 0.9899, 0.7083], ["O", 0.4361, 0.1782, 0.4469], ["O", 0.0971, 0.3577, 0.802], ["Sc", 0.535, 0.9763, 0.5405], ["O", 0.3673, 0.7203, 0.6415], ["Sc", 0.0625, 0.7692, 0.7165], ["Ti", 0.3745, 0.8837, 0.6741], ["O", 0.7366, 0.7989, 0.7062], ["Sc", 0.7812, 0.1932, 0.7524], ["O", 0.8689, 0.0921, 0.4949], ["O", 0.4365, 0.8322, 0.8352], ["O", 0.8643, 0.3887, 0.7854], ["O", 0.7687, 0.6265, 0.2327], ["Ti", 0.6127, 0.5178, 0.5462], ["O", 0.497, 0.5994, 0.7434], ["Ti", 0.4968, 0.2761, 0.7617], ["Ti", 0.6355, 0.4944, 0.2913], ["O", 0.2898, 0.908, 0.748], ["O", 0.7952, 0.3964, 0.6375], ["O", 0.0222, 0.9484, 0.8192], ["O", 0.7178, 0.3534, 0.4272], ["O", 0.1918, 0.1653, 0.2832], ["O", 0.3161, 0.4778, 0.5812], ["O", 0.4257, 0.7575, 0.5267], ["Ti", 0.5276, 0.7559, 0.7902], ["O", 0.089, 0.6286, 0.3281], ["O", 0.7299, 0.6129, 0.3468], ["O", 0.0779, 0.9955, 0.5226], ["O", 0.9425, 0.0273, 0.6196], ["O", 0.519, 0.4681, 0.467], ["Sc", 0.6957, 0.9973, 0.3817], ["Sc", 0.0894, 0.9296, 0.6107], ["O", 0.3809, 0.724, 0.2619], ["Ti", 0.1363, 0.4208, 0.5206], ["Sc", 0.7562, 0.9554, 0.6641], ["O", 0.2177, 0.1723, 0.6147], ["O", 0.0448, 0.5872, 0.6834], ["O", 0.1202, 0.3752, 0.3532], ["Sc", 0.8187, 0.8145, 0.3773], ["O", 0.6037, 0.6806, 0.5266], ["O", 0.0159, 0.2838, 0.5819], ["O", 0.1187, 0.6932, 0.4505], ["Sc", 0.1834, 0.5737, 0.3888], ["Sc", 0.71, 0.2731, 0.3428], ["O", 0.2091, 0.1982, 0.3904], ["O", 0.0811, 0.7688, 0.5481], ["O", 0.4944, 0.3276, 0.5731], ["Sc", 0.3068, 0.441, 0.7734], ["Ti", 0.9973, 0.1134, 0.5435], ["O", 0.338, 0.9177, 0.5017], ["Sc", 0.4771, 0.6435, 0.4551], ["Sc", 0.2464, 0.1437, 0.4697], ["Sc", 0.2879, 0.3638, 0.3311], ["O", 0.7756, 0.4319, 0.2865], ["Ti", 0.8656, 0.8864, 0.775], ["Sc", 0.8337, 0.5521, 0.8154], ["O", 0.6023, 0.0328, 0.4572], ["O", 0.4076, 0.5856, 0.8405], ["O", 0.3537, 0.7849, 0.3755], ["Sc", 0.9382, 0.6491, 0.2907], ["Ti", 0.1542, 0.0171, 0.3423], ["O", 0.2561, 0.5671, 0.4731], ["O", 0.4696, 0.0258, 0.6212], ["O", 0.2079, 0.8536, 0.6459], ["Ti", 0.4861, 0.9936, 0.7966], ["H", 0.0992, 0.8256, 0.2064], ["H", 0.2012, 0.1495, 0.2427], ["H", 0.7286, 0.9162, 0.267], ["H", 0.7576, 0.7026, 0.2181], ["H", 0.0412, 0.2934, 0.8321], ["H", 0.1536, 0.7016, 0.8146], ["H", 0.7467, 0.6662, 0.8844], ["H", 0.3653, 0.6087, 0.8721]]}, "definitions": "The barrier for holes is the channel's valence edge less the insulator's, and that for electrons is the insulator's conduction edge less the channel's. By our own rule, the glass's valence edge passes over one filled level for every 20 anions, which in oxides usually puts it 0.2 to 0.7 eV under the highest, and with nitrogen can put it further. Its conduction edge passes over up to as many empty levels that are spread over fewer than ten atoms.", "run_times": ["r²SCAN and HSE06 on the channel in our DFT code, 2 runs (3 to 12 atoms): 8 to 30 s each on 16 vCPUs (AMD EPYC, Intel Xeon).", "melt, quench and vibrations of the glass with PET-MAD, 6 runs (108 atoms): 1,281 to 2,616 s each on 4 vCPUs (AMD EPYC, Intel Xeon).", "r²SCAN relaxation of the glass in our DFT code, 6 runs (108 atoms): 129 to 663 s each on 16 vCPUs (AMD EPYC, Intel Xeon).", "levels of the glass in our DFT code, once with HSE06 and twice with dielectric-dependent PBE0, 6 runs (108 atoms): 391 to 522 s each on 16 vCPUs (AMD EPYC, Intel Xeon).", "melt and quench of the film with PET-MAD, 16 runs (128 atoms): 1,856 to 2,106 s each on 4 vCPUs (AMD EPYC).", "relaxation of the sheet on the film with PET-MAD and D3, 16 runs (164 atoms): 491 to 1,086 s each on 4 vCPUs (AMD EPYC).", "r²SCAN+rVV10 relaxation of the stack in our DFT code, 16 runs (164 atoms): 78 to 210 s each on 16 vCPUs (AMD EPYC, Intel Xeon)."]}